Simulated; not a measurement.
{"formula": "KH3Se2O6", "space_group": "Pbcn", "property": "the gap in a hybrid made for molecules, with unscreened exchange at long range", "method": {"name": "a long-range corrected hybrid, starting from the crystal as relaxed in r²SCAN+rVV10", "program": "dft", "settings": {"hybrid": "LC-wPBE"}, "run_in": "LC-ωPBE", "as_run": ["The DFT code calculated the crystal as relaxed in r²SCAN+rVV10, with no atom moved, in LC-ωPBE, which has no exact exchange at short range and 100% at long range, on PBE."], "in_general": "CAM-B3LYP (Yanai et al., 2004) and LC-ωPBE (Vydrov and Scuseria, 2006) lack a crystal's screening. Spin–orbit coupling and zero-point motion are left out. Allowing for those, in our tests CAM-B3LYP's gaps were 1 to 3 eV too wide in semiconductors and main-group oxides, and LC-ωPBE's 4 to 5, reaching 5 and 7 with partly filled d shells. CAM-B3LYP was within about 1 eV in alkali halides and alkaline-earth fluorides. The DFT code gives the levels and the moments. Our own scripts find the band edges, taking levels between the k-mesh's points from a like hybrid of shorter range.", "caveats": ["In the real crystal, the H of each of the shortest hydrogen bonds lies in one of two places at random. Here it lies midway between them."]}, "notes": ["The DFT code calculated the crystal as relaxed in r²SCAN+rVV10, with no atom moved, in LC-ωPBE, which has no exact exchange at short range and 100% at long range, on PBE."], "structure": {"cell": {"a": 15.927, "b": 6.075, "c": 6.246}, "sites": [["K", "4c", 0, 0.1815, 0.25], ["H", "4c", 0, 0.62, 0.25], ["H", "8d", 0.1751, 0.0649, 0.5356], ["Se", "8d", 0.1505, 0.3208, 0.7971], ["O", "8d", 0.0638, 0.3894, 0.6443], ["O", "8d", 0.1124, 0.1091, 0.9359], ["O", "8d", 0.2103, 0.1889, 0.5973]], "relaxed_in": "r²SCAN+rVV10", "starting_structure": "a calculated one from the Materials Project"}, "values": {"band_gap_by_LC-ωPBE_in_eV": 11.68}, "notes_on_the_results": {"notes": ["Band gap (LC-ωPBE): 11.68 eV, direct, at Γ. r²SCAN+rVV10's own gap is 5.02 eV, and direct."]}, "run_times": {"this_calculation": ["LC-ωPBE single point (48 atoms, 12 k-points): 4.0 min on 16 vCPUs (AMD EPYC).", "The DFT code, double-range-separated hybrid single point with band energies (48 atoms, 12 k-points, bands at 6 k-points): 4.8 min on 16 vCPUs (AMD EPYC).", "Together these used 2.4 vCPU-hours."]}}